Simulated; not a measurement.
{"formula": "Sb2S3", "space_group": "Pnma", "property": "effective masses", "method": {"name": "r²SCAN+rVV10 without spin–orbit coupling or phonons, as the bare bands' conductivity masses, averaged over each edge's carriers at 300 K", "program": "Our DFT code and BoltzTraP2 26.3.1", "known_error": "In our tests against HSE06 with spin–orbit coupling, r²SCAN's mean masses were 8% off for the electrons of 12 semiconductors and 13% off for the holes of nine, which were mostly too light."}, "notes": ["A carrier's mass is the harmonic mean over directions.", "The distance to the next band is the least at one k-point, among the states within 0.1 eV of the edge.", "Spin–orbit coupling on its heavy atoms can change the masses markedly.", "Coordinates of k are in the reciprocal axes of the conventional cell.", "The remaining notes are on the crystal's structure and ground state.", "The gap in r²SCAN+rVV10 is typically 20 to 30% too narrow, by our tests."], "caution": "The crystal's structure or ground state is in some doubt; see the notes after the results.", "structure": {"cell": {"a": 11.479, "b": 3.842, "c": 11.214}, "sites": [["Sb", "4c", 0.0289, 0.25, 0.1732], ["Sb", "4c", 0.3526, 0.25, 0.965], ["S", "4c", 0.0496, 0.25, 0.6223], ["S", "4c", 0.2046, 0.25, 0.3091], ["S", "4c", 0.376, 0.25, 0.5608]], "relaxed_in": "r²SCAN+rVV10", "starting_structure": "a measured one from the Crystallography Open Database"}, "values": {"electron_mass_mₑ": 0.45, "electron_masses_by_direction_mₑ": {"along b": 0.18, "along c": 1.1, "along a": 6.2}, "electron_density_of_states_mass_mₑ": 1.6, "effective_density_of_conduction_states_at_300_K_per_cm3": 4.9e+19, "conduction_bottom_at": "zone-boundary point k = (0, 0, 0.5)", "distance_to_the_next_conduction_band_eV": 0.0, "hole_mass_mₑ": 1.0, "hole_masses_by_direction_mₑ": {"along b": 0.74, "along c": 1.0, "along a": 1.8}, "hole_density_of_states_mass_mₑ": 1.1, "effective_density_of_valence_states_at_300_K_per_cm3": 3.1e+19, "valence_top_at": "Γ", "distance_to_the_next_valence_band_eV": 0.0}, "ground_state": {"method": "r²SCAN+rVV10", "program": "our DFT code", "energy_above_hull_meV_per_atom": 0, "magnetic_order": "none"}, "notes_on_the_results": {"notes": ["Two bands meet at the conduction bottom.", "The remaining notes are on the crystal's structure and ground state.", "Only estimates put some other structures of this formula higher, so one may still be lower. They rest partly on a stored DFT result in ABINIT's r²SCAN, shifted by a fit to the scale of our DFT code's r²SCAN+rVV10, and partly on a structure that a learned potential relaxed, and DFT didn't."]}, "run_times": {"this_property": ["Our DFT code, r²SCAN+rVV10 single point with band energies, 6 runs (20 atoms, 20 k-points): from 7 s (bands at 28 k-points) to 86 s (bands at 320 k-points) on 16 vCPUs, summing to 3.9 min.", "Our DFT code, r²SCAN+rVV10 single point with band energies (20 atoms, 20 k-points, bands at 1 k-point): 18 s on 4 vCPUs (AMD EPYC).", "BoltzTraP2, band interpolation and Boltzmann transport (20 atoms, 9 bands, 651 irreducible k-points): 10 s on 4 vCPUs (AMD EPYC).", "Together these used 63 vCPU-minutes."]}}